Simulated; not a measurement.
{"formula": "YVO2(SeO3)2", "space_group": "Aem2", "property": "relaxed structure and formation energy", "method": {"name": "r²SCAN", "program": "dft", "known_error": "On oxides and halides in our tests, it missed measured formation enthalpies by 0.07 eV per atom and volumes by 1% on average. Its competing phases and elements may have used one too. Put on one zero, their energies agreed within 0.13 meV per atom in nine of ten, but about one magnetic run in fifty ended in another state."}, "notes": ["The hull is built from a list of measured and predicted phases of these elements, in the same method. Most of those were relaxed by a learned potential and then loosely by DFT, which in a few left the potential's cell as it was.", "In our tests the cohesive energies of 22 transition metals missed by 0.4 eV per atom on average, and a compound carries its elements' errors in proportion.", "A label such as Se1 counts that element's sites, in the structure's order.", "Our list of phases has no other structure of this formula, so none was compared.", "The gap in r²SCAN is typically 20 to 30% too narrow, by our tests."], "caution": "Some of these results are doubtful; see the notes after them.", "values": {"formation_energy_eV_per_atom": -1.993, "energy_above_hull_meV_per_atom": 14, "cohesive_energy_eV_per_atom": 5.04, "band_gap_eV": 1.47, "gap_is_direct": false, "least_direct_gap_eV": 1.49, "density_g_per_cm3": 4.57, "volume_Å3_per_atom": 12.88, "magnetic_order": "none", "dimensions_of_bonding": 3, "is_polar": true, "nearest_neighbours_Å": {"V–O": 1.6, "Se–O": 1.71, "Y–O": 2.31}, "neighbours": {"Y": "8 O at 2.31 to 2.44 Å", "V": "6 O (1 at 1.60, 4 at 1.87 to 1.95 and 1 at 2.43 Å) [VO₆ octahedron, uneven bonds, angles 80 to 100°]", "Se1 and Se2": "3 O at 1.71 to 1.74 Å [SeO₃ trigonal pyramid]", "O1": "2 V at 1.60 and 2.43 Å (180° apart)", "O2, O3 and O5": "1 Se at 1.71 to 1.74 Å and 2 Y at 2.31 to 2.44 Å", "O4": "2 V at 1.87 Å (151° apart)", "O6": "1 Se at 1.73 Å and 1 V at 1.95 Å (Se–O–V 125°)"}, "shortest_distances_of_other_pairs_Å": {"Y–Y": 3.63, "V–V": 3.63}, "lowest_mixture_of_other_formulas": [{"formula": "Y2(SeO3)3", "space_group": "P-1", "share_of_atoms": 0.467, "formation_energy_eV_per_atom": -2.039, "structure_is_by_analogy": true}, {"formula": "V2O3(SeO3)2", "space_group": "P2_1/c", "share_of_atoms": 0.433, "formation_energy_eV_per_atom": -1.676, "structure_is_from": "the Materials Project"}, {"formula": "YVO4", "space_group": "I4_1/amd", "share_of_atoms": 0.1, "formation_energy_eV_per_atom": -3.294, "structure_is_from": "the Materials Project"}], "energy_above_that_mixture_meV_per_atom": 14}, "measured": ["Measured at 298 K: a = 10.404 Å, b = 7.590 Å and c = 7.834 Å (Kim et al., Inorganic Chemistry, 2014; COD 4337088). The relaxed volume is 0.1% smaller. In the measured cell, the relaxed fractional coordinates put every atom within 0.16 Å of its measured place.", "Measured: band gap 2.7 eV (powder, UV-vis diffuse reflectance).", "Measured on YVSe2O8 (phase not stated): density 4.571 g/cm³ (orthorhombic, space group Amb2 setting, X-ray diffraction).", "Measured: volume 12.89 Å³/atom (298 K, diffraction)."], "structure": {"cell": {"a": 10.58, "b": 7.255, "c": 8.055}, "sites": [["Y", "4a", 0, 0, 0], ["V", "4b", 0.5, 0, 0.0095], ["Se", "4c", 0.2021, 0.25, 0.311], ["Se", "4c", 0.2738, 0.25, 0.8523], ["O", "4b", 0.5, 0, 0.2079], ["O", "4c", 0.1229, 0.25, 0.9269], ["O", "4c", 0.1375, 0.25, 0.5093], ["O", "4c", 0.4664, 0.25, 0.4711], ["O", "8d", 0.1122, 0.0697, 0.2433], ["O", "8d", 0.3242, 0.0626, 0.9665]], "relaxed_in": "r²SCAN", "before_relaxation": {"source": "a measured one from the Crystallography Open Database", "space_group": "Aem2", "cell": {"a": 10.404, "b": 7.59, "c": 7.834}, "sites": [["Y", "4a", 0, 0, 0], ["V", "4b", 0.5, 0, 0.0148], ["Se", "4c", 0.2014, 0.25, 0.3141], ["Se", "4c", 0.2755, 0.25, 0.8546], ["O", "4b", 0.5, 0, 0.221], ["O", "4c", 0.1207, 0.25, 0.9201], ["O", "4c", 0.1352, 0.25, 0.5158], ["O", "4c", 0.4536, 0.25, 0.4853], ["O", "8d", 0.1113, 0.0761, 0.2467], ["O", "8d", 0.3255, 0.0718, 0.9734]]}}, "notes_on_the_results": {"notes": ["DFT reaches this structure both by itself and after a learned potential has taken the relaxation's first steps. Its relaxation looked for no distortion of lower symmetry, except any that an order of spins or orbitals brings. A separate calculation of its harmonic phonons, in the same method, gave an imaginary mode. That may mean that the crystal would distort at 0 K. These values are for the structure as given.", "Through its 8 O, Y shares edges with 4 Y and 2 Se, and corners with 4 Se. Through its 6 O, V shares corners with 4 V (V–O–V 151 to 180°) and 2 Se. Through its 3 O, Se1 shares edges with 2 Y, and corners with 2 Y. Through its 3 O, Se2 shares corners with 2 Y and 2 V.", "The formation energy is relative to hcp Y (ferromagnetic in r²SCAN, unlike the real metal; the moments lower that metal by about 40 meV per Y atom), bcc V, trigonal Se and O₂ molecules.", "The relaxed crystal is itself among the listed phases, one from the Materials Project, and the Materials Project or the COD lists a sample in its space group.", "No moments survive from a start with parallel spins.", "The band gap is indirect, from Γ to the zone-boundary point k = (0, 0, 1). The least direct gap lies at Γ. Here k is in the reciprocal axes of the conventional cell."]}, "run_times": {"relaxation_and_ground_state": ["The learned potential PET-OMat, first guess at the structure, which DFT may not use (24 atoms): 8 s on 4 vCPUs (AMD EPYC).", "r²SCAN single point, 2 runs (24 atoms, spin-polarised): 29 s (36 k-points) and 36 s (48 k-points) on 4 vCPUs (AMD EPYC).", "r²SCAN single point (24 atoms, 144 k-points): 9 s on 16 vCPUs (AMD EPYC).", "r²SCAN relaxation (24 atoms, 48 k-points, 7 steps): 14 s on 16 vCPUs (AMD EPYC).", "r²SCAN relaxation (24 atoms, 18 k-points, 6 steps): 21 s on 4 vCPUs (AMD EPYC).", "r²SCAN single point with band energies (24 atoms, 48 k-points, bands at 58 k-points): 15 s on 16 vCPUs (AMD EPYC).", "r²SCAN single point with band energies (24 atoms, 48 k-points, bands at 8 k-points): 13 s on 4 vCPUs (AMD EPYC).", "Together these used 17 vCPU-minutes."]}}